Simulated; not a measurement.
{"formula": "CuAs2Se", "space_group": "P3m1", "property": "plasma frequency and Fermi velocity", "method": {"name": "r²SCAN+rVV10", "program": "The DFT code and BoltzTraP2 26.3.1", "known_error": "In our tests on 28 metals, its plasma frequencies missed the measured ones by 13% in the median and were mostly too high, most of all in the magnets Fe and FeSn, at 1.7 and 2.6 times the measured."}, "notes": ["BoltzTraP2 interpolated the bands from 296 irreducible k-points. The sums over the Fermi surface are at 300 K, without spin–orbit coupling. The plasma frequency is Drude's, unscreened. All electrons are taken to have one mean free path λ, which isn't calculated. Correlations that make electrons heavier are left out."], "values": {"plasma_frequency_eV": 4.19, "rms_fermi_velocity_1e5_m_per_s": 6.11, "resistivity_times_mean_free_path_1e-16_ohm_m2": 17.7, "lowest_plasma_frequency_eV": 3.11, "highest_plasma_frequency_eV": 4.64, "resistivity_times_mean_free_path_along_best_axis_1e-16_ohm_m2": 14.7, "resistivity_times_mean_free_path_along_worst_axis_1e-16_ohm_m2": 30.1}, "structure": {"cell": {"a": 3.737, "c": 6.91}, "sites": [["Cu", "1a", 0, 0, 0], ["As", "1a", 0, 0, 0.3426], ["As", "1b", "1/3", "2/3", 0.5301], ["Se", "1c", "2/3", "1/3", 0.8762]], "relaxed_in": "r²SCAN+rVV10", "starting_structure": "a calculated one from the Alexandria database"}, "ground_state": {"method": "r²SCAN+rVV10", "program": "dft", "energy_above_hull_meV_per_atom": 51, "magnetic_order": "none"}, "notes_on_the_results": {"notes": ["The plasma frequency is 4.64 eV in the ab plane and 3.11 along c, with a root mean square of 4.19. On their own k-mesh, these sums have 0.38 states per eV and atom at the Fermi level.", "The resistivity times λ is 14.7 × 10⁻¹⁶ Ω m² in the ab plane and 30.1 along c, with a harmonic mean of 17.7."]}, "run_times": {"this_property": ["r²SCAN+rVV10 single point with band energies, 3 runs (4 atoms, 648 k-points): from 12 s (bands at 107 k-points) to 23 s (bands at 296 k-points) on 4 vCPUs (AMD EPYC), summing to 56 s.", "BoltzTraP2, band interpolation and Boltzmann transport, 2 runs (4 atoms, 3 bands): 5 s (107 irreducible k-points) and 7 s (296 irreducible k-points) on 4 vCPUs.", "Together these used 4.5 vCPU-minutes."]}}